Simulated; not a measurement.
{"formula": "Mg30CdZnO32", "space_group": "P4/mmm", "property": "relaxed structure and formation energy", "method": {"name": "r²SCAN", "program": "dft", "known_error": "On oxides and halides in our tests, it missed measured formation enthalpies by 0.07 eV per atom and volumes by 1% on average. Its competing phases and elements may have used any of our builds. Put on one zero, their energies agreed within 0.13 meV per atom in nine of ten, but about one magnetic run in fifty ended in another state."}, "notes": ["A learned potential took the relaxation's first steps, and DFT finished it. No distortion of lower symmetry was looked for, except any that an order of spins or orbitals brings, so the crystal may be unstable against one.", "The hull is built from a list of measured and predicted phases of these elements, in the same method. Most of those were relaxed by a learned potential and then loosely by DFT, which in a few left the potential's cell as it was.", "A label such as Mg1 counts that element's sites, in the structure's order.", "The formation energy is relative to hcp Mg, hcp Cd, hcp Zn and O₂ molecules.", "The gap in r²SCAN is typically 20 to 30% too narrow, by our tests."], "caution": "Some of these results are doubtful; see the notes after them.", "values": {"formation_energy_eV_per_atom": -2.86, "energy_above_hull_meV_per_atom": 17, "cohesive_energy_eV_per_atom": 5.12, "band_gap_eV": 4.31, "density_g_per_cm3": 3.89, "volume_Å3_per_atom": 9.45, "magnetic_order": "none", "dimensions_of_bonding": 3, "is_polar": false, "nearest_neighbours_Å": {"Mg–O": 2.0, "Zn–O": 2.0, "Cd–O": 2.22}, "neighbours": {"Mg1, Mg2, Mg3 and Mg4": "6 O at 2.00 to 2.13 Å [MgO₆ octahedron]", "Mg5, Mg6, Mg7 and Mg8": "6 O at 2.09 to 2.14 Å [MgO₆ octahedron, angles 87 to 95°]", "Cd": "6 O (2 at 2.22 and 4 at 2.23 Å) [CdO₆ octahedron]", "Zn": "6 O (2 at 2.00 and 4 at 2.17 Å) [ZnO₆ octahedron]", "O1, O3, O4, O5 and O8": "6 Mg at 2.09 to 2.13 Å", "O2": "1 Zn at 2.00 Å, 4 Mg at 2.14 Å and 1 Cd at 2.22 Å", "O6": "5 Mg (1 at 2.00 and 4 at 2.14 Å) and 1 Cd at 2.23 Å", "O7": "5 Mg (1 at 2.07, 2 at 2.09 and 2 at 2.12 Å) and 1 Zn at 2.17 Å"}, "shortest_distances_of_other_pairs_Å": {"Mg–Mg": 2.96, "Mg–Zn": 2.99, "Mg–Cd": 3.02}, "lowest_mixture_of_other_formulas": [{"formula": "MgO", "space_group": "Fm-3m", "share_of_atoms": 0.938, "formation_energy_eV_per_atom": -2.973, "structure_is_from": "the Materials Project"}, {"formula": "CdO", "space_group": "Fm-3m", "share_of_atoms": 0.031, "formation_energy_eV_per_atom": -1.257, "structure_is_from": "the Materials Project"}, {"formula": "ZnO", "space_group": "P6_3mc", "share_of_atoms": 0.031, "formation_energy_eV_per_atom": -1.636, "structure_is_from": "the Materials Project"}], "energy_above_that_mixture_meV_per_atom": 17}, "structure": {"cell": {"a": 8.461, "c": 8.45}, "sites": [["Mg", "1a", 0, 0, 0], ["Mg", "1b", 0, 0, 0.5], ["Mg", "2e", 0, 0.5, 0.5], ["Mg", "2f", 0, 0.5, 0], ["Mg", "4j", 0.2477, 0.2477, 0], ["Mg", "4k", 0.2499, 0.2499, 0.5], ["Mg", "8s", 0.2498, 0, 0.2503], ["Mg", "8t", 0.2473, 0.5, 0.2526], ["Cd", "1c", 0.5, 0.5, 0], ["Zn", "1d", 0.5, 0.5, 0.5], ["O", "2g", 0, 0, 0.2503], ["O", "2h", 0.5, 0.5, 0.2629], ["O", "4i", 0, 0.5, 0.2514], ["O", "4l", 0.2481, 0, 0], ["O", "4m", 0.2491, 0, 0.5], ["O", "4n", 0.2368, 0.5, 0], ["O", "4o", 0.2441, 0.5, 0.5], ["O", "8r", 0.2505, 0.2505, 0.2498]], "relaxed_in": "r²SCAN", "before_relaxation": {"source": "a calculated one from the Materials Project", "space_group": "P4/mmm", "cell": {"a": 8.571, "c": 8.566}, "sites": [["Mg", "1a", 0, 0, 0], ["Mg", "1b", 0, 0, 0.5], ["Mg", "2e", 0, 0.5, 0.5], ["Mg", "2f", 0, 0.5, 0], ["Mg", "4j", 0.248, 0.248, 0], ["Mg", "4k", 0.2502, 0.2502, 0.5], ["Mg", "8s", 0.2501, 0, 0.2501], ["Mg", "8t", 0.2477, 0.5, 0.2523], ["Cd", "1c", 0.5, 0.5, 0], ["Zn", "1d", 0.5, 0.5, 0.5], ["O", "2g", 0, 0, 0.2501], ["O", "2h", 0.5, 0.5, 0.2623], ["O", "4i", 0, 0.5, 0.2515], ["O", "4l", 0.2482, 0, 0], ["O", "4m", 0.2495, 0, 0.5], ["O", "4n", 0.2363, 0.5, 0], ["O", "4o", 0.2443, 0.5, 0.5], ["O", "8r", 0.2507, 0.2507, 0.2497]]}}, "notes_on_the_results": {"notes": ["Through its 6 O, each Mg shares edges with 10 to 12 Mg, 0 to 1 Cd and 0 to 1 Zn, and corners with 4 to 6 Mg (Mg–O–Mg 175 to 180°), 0 to 2 Cd and 0 to 2 Zn. Through its 6 O, Cd shares edges with 12 Mg, and corners with 4 Mg and 2 Zn. Through its 6 O, Zn shares edges with 12 Mg, and corners with 4 Mg and 2 Cd.", "No moments survive from a start with parallel spins.", "Whether the band gap is direct is left open, since the calculated cell is nearly 32 copies of a smaller one, whose bands it folds together."]}, "run_times": {"relaxation_and_ground_state": ["The learned potential PET-MAD, first guess at the structure, which DFT may not use (64 atoms): 17 s on 4 vCPUs (AMD EPYC).", "r²SCAN single point, 2 runs (64 atoms): 22 s (3×3×3 k-mesh, spin-polarised) and 26 s (5×5×5 k-mesh) on 16 vCPUs (AMD EPYC).", "r²SCAN relaxation (64 atoms, 3×3×3 k-mesh, 5 steps): 26 s on 16 vCPUs (AMD EPYC).", "r²SCAN single point with band energies, 2 runs (64 atoms, 3×3×3 k-mesh): 12 s (bands at 5 k-points) and 45 s (bands at 52 k-points) on 16 vCPUs (AMD EPYC).", "Together these used 36 vCPU-minutes."]}}